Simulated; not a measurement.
{"formula": "TiNiSn", "space_group": "F-43m", "property": "relaxed structure and ground state", "method": {"name": "rVV10", "program": "VASP 6.6.1", "in_general": "The crystal is relaxed with density functional theory in VASP, a plane-wave PAW code, using rVV10, a nonlocal van der Waals functional, with spin. DFT starts from a learned potential's guess (PET-MAD or PET-OMat) where that lies near the starting structure, and from the starting structure too where the guess goes far. A few collinear magnetic orders are tried wherever a moment survives, and the relaxation keeps the starting symmetry unless such an order lowers it. All this is at 0 K, for perfectly ordered crystals, without zero-point energy, spin–orbit coupling or a Hubbard U. VASP gives the energies, forces and stresses, and our own optimiser moves the atoms and the cell, with the stress corrected for the finite cutoff."}, "structure": {"cell": {"a": 5.977}, "sites": [["Ti", "4a", 0, 0, 0], ["Ni", "4c", 0.25, 0.25, 0.25], ["Sn", "4b", 0.5, 0.5, 0.5]], "relaxed_in": "rVV10", "starting_structure": "a calculated one from the Materials Project", "before_relaxation": {"space_group": "F-43m", "cell": {"a": 5.907}, "sites": [["Ti", "4a", 0, 0, 0], ["Ni", "4c", 0.25, 0.25, 0.25], ["Sn", "4b", 0.5, 0.5, 0.5]]}}, "values": {"volume_Å3_per_atom": 17.8, "density_g_per_cm3": 7.01, "formation_energy_eV_per_atom": -0.48, "band_gap_eV": 0.46, "least_direct_gap_eV": 1.18, "magnetic_order": "none"}, "notes_on_the_results": {"notes": ["Relaxed TiNiSn: space group F-43m, 3 atoms in the primitive cell, 17.80 Å³ per atom, 7.01 g/cm³", "Neighbours: Ti has 4 Ni at 2.59 Å and 6 Sn at 2.99 Å. Ni has 4 Ti at 2.59 Å and 4 Sn at 2.59 Å. Sn has 4 Ni at 2.59 Å and 6 Ti at 2.99 Å.", "Formation energy: −0.480 eV per atom, from hcp Ti (space group P6_3/mmc), ferromagnetic fcc Ni (space group Fm-3m) and grey Sn (space group Fd-3m).", "Magnetism: no moments survive from a start with parallel spins.", "Band gap (rVV10): 0.46 eV, indirect, from Γ to X. The least direct gap is 1.18 eV, at X."]}, "run_times": {"this_calculation": ["VASP, rVV10 single point, 3 runs (3 atoms): from 21 s (7×7×7 k-mesh) to 27 s (8×8×8 k-mesh) on 16 vCPUs (Intel Xeon), summing to 74 s.", "The learned potential PET-OMat, finite-difference Hessian to precondition DFT's relaxation (3 atoms): 13 s on 4 vCPUs (AMD EPYC).", "VASP, rVV10 relaxation (3 atoms, 6×6×6 k-mesh, 4 steps): 65 s on 16 vCPUs (Intel Xeon).", "VASP, rVV10 single point with band energies (3 atoms, 7×7×7 k-mesh, bands at 153 k-points): 60 s on 16 vCPUs (AMD EPYC).", "Together these used 54 vCPU-minutes."]}}